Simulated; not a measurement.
{"formula": "BaSr2Sc2O6", "space_group": "I4/mmm", "property": "band gap", "method": {"name": "HSE06, without phonons or spin–orbit coupling, but for the values that name the coupling", "program": "dft", "known_error": "In our tests on 150 semiconductors to which it gave 1 to 4 eV, HSE06 missed the measured gap by 0.3 eV on average, and was up to about 1 eV too narrow in ionic ones."}, "notes": ["Coordinates of k are in the reciprocal axes of the conventional cell."], "values": {"band_gap_eV": 3.36, "gap_type": "direct", "valence_top_at": "zone-boundary point k = (0.5, 0.5, 0)", "conduction_bottom_at": "zone-boundary point k = (0.5, 0.5, 0)", "least_direct_gap_eV": 3.36, "band_gap_with_spin_orbit_eV": 3.36}, "structure": {"cell": {"a": 4.098, "c": 20.676}, "sites": [["Ba", "2a", 0, 0, 0], ["Sr", "4e", 0, 0, 0.1824], ["Sc", "4e", 0, 0, 0.3924], ["O", "4e", 0, 0, 0.2989], ["O", "8g", 0, 0.5, 0.0895]], "relaxed_in": "r²SCAN", "starting_structure": "a calculated one from the Open Quantum Materials Database"}, "ground_state": {"method": "r²SCAN", "program": "dft", "energy_above_hull_meV_per_atom": 55, "band_gap_eV": 2.35, "magnetic_order": "none"}, "notes_on_the_results": {"notes": ["Spin–orbit coupling doesn't change the gap in r²SCAN on this structure, and so is taken not to change HSE06's."]}, "run_times": {"this_property": ["HSE06 single point with band energies (11 atoms, 64 k-points, bands at 1 k-point): 15 s on 16 vCPUs (AMD EPYC).", "r²SCAN+SOC single point with band energies (11 atoms, 64 k-points, with a search for the band edges over many further k-points): 13 s on 16 vCPUs (AMD EPYC).", "Together these used 7.5 vCPU-minutes.", "Of these, the runs added for a study of the band edges with spin–orbit coupling (methods run: r²SCAN+SOC) used 3.5 vCPU-minutes.", "A calculation may also rest on runs that weren't added for it."]}}